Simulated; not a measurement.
{"formula": "NaVSi2O6", "space_group": "C2/c", "property": "the elastic constants, and the bulk, shear and Young's moduli", "method": {"name": "small strains, starting from the crystal as relaxed in PBEsol", "program": "our DFT code", "run_in": "PBEsol", "as_run": ["Our DFT code strained the relaxed crystal, in PBEsol."], "in_general": "The cell is strained slightly along each independent direction, its atoms are relaxed, and the elastic constants are read from the stresses, in the ground state's own method and magnetic order. The moduli are Hill's means for a dense polycrystal at 0 K. They say how a perfect crystal gives at first, and nothing of when it yields or breaks. Our DFT code, VASP or ABINIT gives the forces and stresses, and our own scripts fit the constants to them. Outside our DFT code they also relax the atoms, and they correct VASP's stress for its cutoff.", "caveats": ["The ground state's runs didn't search the filling of the open d or f shell, so a state of lower energy, perhaps with a gap, may have been missed."]}, "notes": ["Our DFT code strained the relaxed crystal, in PBEsol."], "caution": "Some of these results are doubtful; see the notes after them.", "values": {"bulk_modulus_in_GPa": null, "shear_modulus_in_GPa": null, "Young's_modulus_in_GPa": null}, "structure": {"cell": {"a": 9.72, "b": 8.713, "c": 5.253, "beta": 107.05}, "sites": [["Na", "4e", 0, 0.1979, 0.25], ["V", "4e", 0, 0.5895, 0.25], ["Si", "8f", 0.2077, 0.0932, 0.7672], ["O", "8f", 0.1159, 0.4174, 0.1392], ["O", "8f", 0.1384, 0.2607, 0.6958], ["O", "8f", 0.1464, 0.0101, 0.9931]], "relaxed_in": "PBEsol", "starting_structure": "a measured one from the Crystallography Open Database"}, "notes_on_the_results": {"notes": ["Stiffness: no reliable result. A strained cell lies 1.2 meV per atom lower than it would if its stress were linear in the strain, so the stresses give no reliable elastic constants. That can happen where a strain lets an open shell's orbitals or spins settle into another state, or where the crystal is near an instability.", "A linear fit to the stresses all the same gives, in GPa, C₁₁ = 211, C₁₂ = 87.6, C₁₃ = 58.2, C₂₂ = 190, C₂₃ = 56.1, C₃₃ = 243, C₄₄ = 35.5, C₅₅ = 49.7, C₆₆ = 72.2, C₁₅ = 16.5, C₂₅ = 11.7, C₃₅ = 14.8, C₄₆ = 20.9 (atoms relaxed under strains of about 2%, x along a and y in the plane of a and b). Hill's mean of those gives a bulk modulus of 114 GPa and a shear modulus of 55.4 GPa. These numbers may be far off, and don't count as results."]}, "run_times": {"this_calculation": ["Our DFT code, PBEsol relaxation in a fixed cell for the elastic constants, 9 runs (20 atoms, 972 k-points, spin-polarised): from 2.3 min (3 steps) to 7.3 min (9 steps) on 16 vCPUs (AMD EPYC), summing to 45 min.", "Our DFT code, PBEsol single point for the elastic constants (20 atoms, 972 k-points, spin-polarised): 59 s on 16 vCPUs (AMD EPYC).", "Together these used 12 vCPU-hours."]}}